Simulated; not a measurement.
{"material": "amorphous SiO₂/largely crystalline HfO₂ with an oxide layer of 50% Nb and 50% Tl", "family": "dipole layers between amorphous silica and largely crystalline hafnia", "design": {"dopant": "Nb", "codopant": "Tl", "share": 50}, "added_cations_1e14_per_cm2": {"Nb": 3.63, "Tl": 3.63}, "method": "Learned potentials made this structure. NEP89 quenched the two films, and PET-MAD relaxed them, and then, with every mass set to 25 u, melted the middle of the stack at 5000 K, held it at 3200 K for 4.5 ps, cooled it to 1400 K in 9 ps and then to 100 K, and relaxed it. r²SCAN at 500 eV (PAW, Γ point, dipole correction) then relaxed it for up to 12 steps, towards 0.12 eV/Å. Atoms tagged 0 stayed where the potentials put them, and those tagged 2 moved as one body. The undoped stacks' and crystalline oxides' values were calculated beforehand in the DFT code, with the same PAW files. A threshold shift is the vacuum step of a blank, which is the same stack with a layer of HfO₂, less this stack's.", "check_against_measurements": "This method missed its check: for six elements, differences between mean shifts were 0.32 V off, where 0.25 was allowed and predicting no change gives 0.44. That supports a large change's direction, and not its size. The other quantities are unchecked. No measured shift was compared for Nb. No measured shift was compared for Tl.", "limits": "There is no silicon channel, gate metal or fixed charge, and the layer was put at the interface by hand. The potentials have no explicit long-range electrostatics. PET-MAD's energies favour large dipoles more than r²SCAN's do, so it probably exaggerates differences between layers. The slab's free faces can set its gap. The melt's height is fixed by an assumed volume for each oxide, which the added thickness mostly repeats.", "note": "This is one small glass. Its step scatters from glass to glass by 0.6 to 1.2 V, depending on the layer, so only the mean of many is a prediction. A state's shares are as the DFT code divides it among the atoms, and another division would give other shares.", "zero_of_the_shifts": "The blank only adds HfO₂ to HfO₂, which should shift nothing, yet its vacuum step lies 0.26 ± 0.05 V from that of the stack with no layer, for an unknown cause. So the zero of these shifts is unsure by about that much, and those from the blank were mostly more negative than the measured ones.", "threshold_shift_of_all_cells_V": {"mean": -0.577, "standard_error": 0.077, "cells": 125, "mean_from_the_stack_with_no_layer": -0.313}, "r2SCAN": {"vacuum_step_hafnia_less_silica_eV": -1.656, "slab_gap_eV": 3.282, "highest_filled_state_shares": {"O": 0.59, "Si": 0.02, "Hf": 0.02, "Nb": 0.01, "Tl": 0.36}, "lowest_empty_state_shares": {"O": 0.33, "Si": 0.0, "Hf": 0.07, "Nb": 0.59, "Tl": 0.01}, "threshold_shift_V": 0.565, "largest_force_left_eV_per_angstrom": 0.092, "dopants": {"Nb": {"effective_coordination_number": 4.8, "oxygen_bond_angstrom": 1.933, "share_of_its_oxygens_on_Si": 0.18, "share_of_its_oxygens_on_Hf": 0.65}, "Tl": {"effective_coordination_number": 3.44, "oxygen_bond_angstrom": 2.611, "share_of_its_oxygens_on_Si": 0.5, "share_of_its_oxygens_on_Hf": 0.5}}, "Si_O_Si_bridges": 45, "oxygens_on_one_Si": 6, "O_O_bonds": 0}, "structure_from_the_learned_potentials": {"cell_angstrom": [10.5, 10.5, 30.0], "elements": "O O O Si O O Si Si O O O O O O Si O O Si Si O O O Si O O Si Si Si Si O O O Si Si O O O O O O O O O Si O Si O O O O O O Si Si Si O Si O Si O Si O O Si O Si Si O O O O O O O Hf Hf O O O Hf O O O Hf O Hf Hf O O O O Hf O Hf O O Hf O Hf O Hf O O Hf O Hf O O O O O O Hf O O O O Hf Hf Hf O O O O O Hf O Hf O O O Hf Hf Hf O O Hf O Hf O O O O O Nb O Tl Tl O O O O O O Tl O O O Nb O Tl Nb Nb O", "tags": "01010100010011000111100111110000001010000111001100110011100000001111001121211112211112222111111121111222212212222111221122211112121121122122112111111111111111111111", "positions_angstrom": [[1.491, 1.993, 9.016], [2.423, 4.188, 10.521], [9.067, 2.102, 5.51], [6.99, 7.613, 13.376], [9.126, 8.83, 7.668], [2.28, 4.555, 13.677], [10.117, 4.784, 8.392], [3.852, 3.66, 6.679], [1.049, 8.034, 7.735], [9.954, 5.103, 13.608], [8.272, 7.332, 5.668], [5.706, 0.946, 8.237], [7.544, 2.035, 10.037], [0.273, 10.136, 9.254], [5.2, 6.271, 7.294], [8.322, 10.027, 5.473], [3.523, 3.583, 8.239], [0.781, 0.956, 10.053], [2.113, 2.872, 13.469], [1.859, 2.166, 14.86], [6.623, 8.626, 12.136], [2.605, 4.09, 5.767], [10.39, 8.672, 8.67], [1.969, 0.489, 11.139], [10.426, 5.148, 9.925], [8.537, 2.136, 11.367], [5.729, 9.454, 11.055], [8.386, 4.791, 13.168], [1.323, 4.971, 6.141], [8.034, 4.657, 5.864], [4.728, 7.453, 6.288], [4.507, 6.543, 8.741], [7.152, 0.854, 8.988], [3.943, 8.838, 6.584], [2.31, 7.109, 9.94], [4.949, 4.838, 6.589], [8.381, 3.712, 11.93], [9.481, 3.463, 7.688], [6.614, 1.457, 5.791], [8.233, 0.871, 7.769], [0.058, 4.29, 5.402], [6.813, 10.035, 9.96], [3.338, 2.096, 12.746], [3.666, 7.777, 9.352], [1.112, 4.947, 7.77], [1.286, 8.006, 6.122], [9.996, 1.662, 10.741], [3.859, 2.009, 10.187], [4.82, 10.1, 6.157], [6.773, 6.34, 7.555], [8.167, 1.126, 12.54], [10.314, 7.693, 9.974], [9.26, 3.594, 6.071], [5.319, 1.043, 6.647], [2.731, 3.011, 9.504], [1.327, 0.086, 16.866], [3.483, 1.1, 11.456], [9.29, 6.03, 7.752], [9.034, 8.709, 6.043], [0.013, 8.662, 5.394], [8.076, 6.075, 6.671], [2.578, 8.879, 5.734], [1.52, 6.485, 5.644], [8.101, 0.973, 6.146], [5.594, 7.442, 14.227], [0.855, 4.806, 12.824], [0.851, 6.471, 10.375], [1.028, 6.158, 11.948], [3.565, 8.89, 8.163], [4.25, 2.17, 6.251], [4.618, 8.396, 10.493], [8.049, 8.353, 14.35], [6.836, 5.36, 23.9], [7.328, 4.083, 20.71], [4.124, 5.597, 24.0], [3.503, 9.204, 20.011], [4.726, 0.066, 19.221], [5.343, 2.137, 17.97], [4.602, 7.444, 19.933], [4.24, 1.694, 24.039], [8.148, 0.245, 24.042], [9.675, 8.224, 18.039], [5.424, 5.29, 18.738], [8.87, 8.624, 19.96], [5.378, 10.059, 16.385], [6.905, 7.287, 23.213], [1.341, 3.553, 22.43], [5.202, 7.31, 24.432], [10.421, 3.477, 24.019], [7.795, 6.71, 19.503], [2.128, 8.79, 18.709], [0.968, 3.816, 18.834], [9.079, 6.264, 16.12], [0.653, 1.942, 16.439], [8.153, 1.332, 21.696], [7.622, 1.656, 19.021], [9.498, 9.067, 23.835], [2.231, 3.746, 20.581], [3.816, 5.391, 20.163], [10.434, 8.812, 15.353], [9.402, 1.579, 20.009], [7.964, 8.045, 24.606], [8.251, 6.17, 22.068], [9.114, 5.096, 23.593], [5.631, 1.943, 22.606], [3.649, 1.918, 19.358], [2.654, 2.103, 22.957], [4.834, 5.384, 22.185], [10.495, 2.031, 18.391], [2.269, 5.009, 23.436], [2.918, 10.486, 24.199], [8.423, 9.0, 22.124], [6.326, 3.865, 22.451], [2.473, 5.416, 18.658], [3.14, 9.26, 21.961], [2.53, 0.665, 20.507], [10.197, 6.756, 24.079], [4.113, 8.924, 23.669], [6.116, 7.221, 18.572], [6.479, 0.285, 17.984], [4.571, 3.644, 24.514], [5.432, 0.004, 24.159], [7.959, 3.284, 23.498], [6.975, 9.183, 19.194], [10.252, 7.283, 20.58], [9.095, 5.405, 20.38], [4.773, 3.37, 20.268], [9.325, 1.789, 23.376], [7.906, 4.146, 17.587], [0.146, 0.339, 23.986], [10.317, 5.497, 18.761], [6.473, 3.506, 18.893], [6.768, 0.104, 22.533], [1.146, 7.02, 18.976], [4.736, 0.09, 11.727], [2.817, 7.337, 23.895], [1.627, 0.207, 22.466], [2.273, 6.67, 20.87], [1.233, 6.814, 22.688], [5.738, 8.758, 22.266], [0.266, 1.747, 21.878], [0.011, 5.15, 22.064], [0.775, 8.783, 22.802], [8.073, 10.064, 16.796], [4.92, 8.384, 15.779], [3.097, 8.779, 15.216], [9.702, 9.662, 12.725], [4.462, 4.94, 11.405], [4.412, 7.414, 17.22], [6.845, 7.726, 16.724], [7.822, 4.24, 14.589], [9.969, 10.212, 20.078], [9.945, 3.54, 20.277], [0.793, 3.175, 12.518], [3.325, 4.92, 16.27], [9.399, 2.38, 15.679], [7.581, 6.18, 12.801], [2.465, 2.626, 17.968], [8.72, 8.347, 16.328], [0.469, 4.06, 16.727], [7.171, 1.58, 14.671], [1.535, 8.831, 16.316], [9.074, 4.418, 16.162], [1.417, 7.09, 16.937]]}, "structure_after_r2SCAN": {"cell_angstrom": [10.5, 10.5, 30.0], "elements": "O O O Si O O Si Si O O O O O O Si O O Si Si O O O Si O O Si Si Si Si O O O Si Si O O O O O O O O O Si O Si O O O O O O Si Si Si O Si O Si O Si O O Si O Si Si O O O O O O O Hf Hf O O O Hf O O O Hf O Hf Hf O O O O Hf O Hf O O Hf O Hf O Hf O O Hf O Hf O O O O O O Hf O O O O Hf Hf Hf O O O O O Hf O Hf O O O Hf Hf Hf O O Hf O Hf O O O O O Nb O Tl Tl O O O O O O Tl O O O Nb O Tl Nb Nb O", "tags": "01010100010011000111100111110000001010000111001100110011100000001111001121211112211112222111111121111222212212222111221122211112121121122122112111111111111111111111", "positions_angstrom": [[1.491, 1.993, 9.016], [2.386, 4.2, 10.501], [9.067, 2.102, 5.51], [6.817, 7.465, 13.294], [9.126, 8.83, 7.668], [2.146, 4.474, 13.697], [10.117, 4.784, 8.392], [3.852, 3.66, 6.679], [1.049, 8.034, 7.735], [9.847, 5.087, 13.532], [8.272, 7.332, 5.668], [5.706, 0.946, 8.237], [7.537, 2.027, 10.024], [0.294, 10.129, 9.23], [5.2, 6.271, 7.294], [8.322, 10.027, 5.473], [3.523, 3.583, 8.239], [0.786, 0.94, 10.038], [1.962, 2.798, 13.438], [1.58, 2.026, 14.76], [6.586, 8.569, 12.1], [2.605, 4.09, 5.767], [10.39, 8.672, 8.67], [1.966, 0.465, 11.122], [10.412, 5.146, 9.927], [8.53, 2.076, 11.346], [5.71, 9.448, 11.038], [8.304, 4.699, 13.108], [1.323, 4.971, 6.141], [8.034, 4.657, 5.864], [4.728, 7.453, 6.288], [4.507, 6.543, 8.741], [7.152, 0.854, 8.988], [3.943, 8.838, 6.584], [2.303, 7.1, 9.946], [4.949, 4.838, 6.589], [8.362, 3.645, 11.865], [9.481, 3.463, 7.688], [6.614, 1.457, 5.791], [8.233, 0.871, 7.769], [0.058, 4.29, 5.402], [6.807, 10.026, 9.956], [3.25, 2.065, 12.768], [3.654, 7.77, 9.345], [1.112, 4.947, 7.77], [1.286, 8.006, 6.122], [9.98, 1.595, 10.72], [3.844, 2.03, 10.216], [4.82, 10.1, 6.157], [6.773, 6.34, 7.555], [8.143, 1.046, 12.496], [10.31, 7.694, 9.977], [9.26, 3.594, 6.071], [5.319, 1.043, 6.647], [2.725, 3.018, 9.502], [1.136, -0.209, 16.67], [3.464, 1.095, 11.462], [9.29, 6.03, 7.752], [9.034, 8.709, 6.043], [0.013, 8.662, 5.394], [8.076, 6.075, 6.671], [2.578, 8.879, 5.734], [1.52, 6.485, 5.644], [8.101, 0.973, 6.146], [5.37, 7.242, 14.032], [0.764, 4.778, 12.796], [0.843, 6.463, 10.376], [1.014, 6.141, 11.952], [3.565, 8.89, 8.163], [4.25, 2.17, 6.251], [4.581, 8.408, 10.492], [7.83, 8.142, 14.347], [6.333, 4.943, 23.779], [6.859, 3.675, 20.606], [3.621, 5.18, 23.879], [3.053, 8.813, 19.901], [4.309, -0.354, 19.133], [4.919, 1.725, 17.871], [4.161, 7.056, 19.821], [3.738, 1.278, 23.918], [7.645, -0.171, 23.921], [9.358, 7.816, 18.039], [4.993, 4.91, 18.622], [8.43, 8.215, 19.902], [5.072, 9.742, 16.227], [6.402, 6.871, 23.093], [0.839, 3.136, 22.31], [4.699, 6.893, 24.312], [9.919, 3.06, 23.898], [7.374, 6.312, 19.369], [1.712, 8.423, 18.527], [0.555, 3.426, 18.782], [8.721, 5.943, 16.123], [0.399, 1.628, 16.34], [7.668, 0.902, 21.567], [7.204, 1.275, 18.909], [8.995, 8.651, 23.714], [1.783, 3.371, 20.502], [3.375, 5.033, 20.048], [10.149, 8.486, 15.426], [8.986, 1.167, 19.878], [7.461, 7.629, 24.486], [7.748, 5.753, 21.948], [8.611, 4.68, 23.473], [5.128, 1.527, 22.486], [3.242, 1.508, 19.236], [2.152, 1.687, 22.837], [4.331, 4.967, 22.064], [10.124, 1.62, 18.287], [1.767, 4.593, 23.316], [2.416, 10.069, 24.078], [7.92, 8.584, 22.004], [5.823, 3.449, 22.331], [2.037, 5.033, 18.563], [2.64, 8.854, 21.841], [2.098, 0.266, 20.376], [9.694, 6.34, 23.959], [3.61, 8.507, 23.548], [5.693, 6.849, 18.458], [6.085, -0.118, 17.914], [4.068, 3.228, 24.393], [4.929, -0.412, 24.039], [7.456, 2.867, 23.377], [6.54, 8.779, 19.135], [9.788, 6.859, 20.526], [8.619, 4.99, 20.274], [4.332, 2.973, 20.154], [8.822, 1.372, 23.256], [7.514, 3.767, 17.526], [-0.357, -0.077, 23.866], [9.882, 5.093, 18.685], [6.034, 3.114, 18.779], [6.265, -0.313, 22.413], [0.668, 6.641, 18.854], [4.736, 0.1, 11.721], [2.314, 6.921, 23.774], [1.124, -0.209, 22.345], [1.811, 6.312, 20.745], [0.731, 6.398, 22.567], [5.236, 8.342, 22.145], [-0.225, 1.335, 21.76], [-0.493, 4.729, 21.953], [0.273, 8.367, 22.682], [7.744, 9.674, 16.831], [4.668, 8.051, 15.66], [2.808, 8.373, 15.138], [9.585, 9.522, 12.721], [4.32, 5.003, 11.567], [4.043, 7.137, 17.129], [6.478, 7.378, 16.623], [7.708, 4.033, 14.462], [9.548, 9.798, 20.031], [9.495, 3.126, 20.173], [0.7, 3.159, 12.43], [3.033, 4.629, 16.277], [9.113, 2.081, 15.614], [7.448, 6.053, 12.723], [2.066, 2.266, 17.868], [8.44, 8.004, 16.291], [0.136, 3.74, 16.685], [6.937, 1.367, 14.534], [1.318, 8.459, 16.323], [8.761, 4.087, 16.166], [1.052, 6.686, 16.832]]}, "run_times": ["melt and quench of 2 cells with the learned potential PET-MAD, 64 runs (164 atoms): 2,164 to 11,485 s each on 4 vCPUs (AMD EPYC, Intel Xeon).", "r²SCAN relaxation, 126 runs (164 atoms): 118 to 1,470 s each on 16 vCPUs (AMD EPYC, Intel Xeon).", "HSE06 single point, 4 runs (164 atoms): 446 to 1,003 s each on 16 vCPUs (AMD EPYC, Intel Xeon)."]}